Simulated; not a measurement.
{"series": "dissociative adsorption, as the cover of the other sites changes (reaction: SiHCl₃(g) → SiCl₃* + H*; crystal: Ge; face: (001)-2×1; at the two atoms of one dimer (bare Ge and bare Ge))", "what_changes": "the cover of the other sites", "about": "These values are gathered from the members' own records, and the series may have further members that aren't given here. A pair of members is compared in the methods that have both. The methods disagree on it if two put it in opposite orders, each by more than any stated margin, and it's otherwise too close to tell if one is within that margin. Signs are counted likewise. A percentage is null where the mean size is within the margin. Agreement between methods doesn't show that they're right.", "quantities": [{"quantity": "the barrier from the lowest earlier minimum on the surface to the saddle, in eV", "methods_and_checks": [{"for": ["Cl", "H"], "about": "Plane-wave PAW DFT on slabs in the DFT code, with no zero-point terms. A learned potential proposed the structures, r²SCAN+rVV10 converged them, and any other method is a single point on those. This sort of step missed our check against measurements. Against 3 measured activation energies of hydrides' and HCl's sticking on Si(001) and Ge(001), with zero-point terms added and the lowest of our mechanisms for each, r²SCAN+rVV10 was off by 0.33 eV on average (98% of their mean size), and too low in each. On the same structures the error was 0.26 eV (77%) in HSE06-D3(BJ), 0.21 eV (62%) in rev-vdW-DF2, 0.19 eV (57%) in RPBE. An apparent activation energy of sticking is only a rough measure of the saddle's energy from the gas. RPBE has no dispersion term, so can put a state that dispersion binds, as it does a large adsorbed molecule, far too high. The methods' agreement is therefore also counted without it. A value “on a cluster” is a hybrid's on the slab, corrected to the named method on a cluster that is cut from it, and so isn't independent of that hybrid's."}, {"for": ["none"], "about": "Plane-wave PAW DFT on slabs in the DFT code, with no zero-point terms. A learned potential proposed the structures, r²SCAN+rVV10 converged them, and any other method is a single point on those. This sort of step missed our check against measurements. Against 3 measured activation energies of hydrides' and HCl's sticking on Si(001) and Ge(001), with zero-point terms added and the lowest of our mechanisms for each, r²SCAN+rVV10 was off by 0.33 eV on average (98% of their mean size), and too low in each. On the same structures the error was 0.26 eV (77%) in HSE06-D3(BJ), 0.21 eV (62%) in rev-vdW-DF2, 0.19 eV (57%) in RPBE. An apparent activation energy of sticking is only a rough measure of the saddle's energy from the gas. RPBE has no dispersion term, so can put a state that dispersion binds, as it does a large adsorbed molecule, far too high. The methods' agreement is therefore also counted without it."}], "members": [{"member": "Cl", "r²SCAN+rVV10": 1.0, "HSE06-D3(BJ)": 1.06, "rev-vdW-DF2": 1.12, "RPBE": 1.24, "ωB97M-V on a cluster": 1.34}, {"member": "H", "r²SCAN+rVV10": 0.54, "HSE06-D3(BJ)": 0.59, "rev-vdW-DF2": 0.62, "RPBE": 0.62, "ωB97M-V on a cluster": 0.78}, {"member": "none", "r²SCAN+rVV10": 0.58, "HSE06-D3(BJ)": 0.68, "rev-vdW-DF2": 0.59, "RPBE": 0.4}], "agreement": {"margin": 0.03, "all methods but RPBE and ωB97M-V on a cluster": {"on_each_member's_sign": {"agree": 3, "disagree": 0}, "on_each_pair's_order": {"agree": 2, "disagree": 0, "too_close_to_tell": 1}}, "all methods": {"on_each_member's_sign": {"agree": 3, "disagree": 0}, "on_each_pair's_order": {"agree": 2, "disagree": 1}}, "HSE06-D3(BJ) against r²SCAN+rVV10": {"on_each_member's_sign": {"agree": 3, "disagree": 0}, "on_each_pair's_order": {"agree": 3, "disagree": 0}, "mean_difference": 0.07, "mean_absolute_difference_as_percent_of_the_mean_size": 9.9, "mean_absolute_difference_in_changes_between_members_as_percent_of_their_mean_size": 10.9}, "rev-vdW-DF2 against r²SCAN+rVV10": {"on_each_member's_sign": {"agree": 3, "disagree": 0}, "on_each_pair's_order": {"agree": 2, "disagree": 0, "too_close_to_tell": 1}, "mean_difference": 0.07, "mean_absolute_difference_as_percent_of_the_mean_size": 9.9, "mean_absolute_difference_in_changes_between_members_as_percent_of_their_mean_size": 23.9}, "RPBE against r²SCAN+rVV10": {"on_each_member's_sign": {"agree": 3, "disagree": 0}, "on_each_pair's_order": {"agree": 2, "disagree": 1}, "mean_difference": 0.0467, "mean_absolute_difference_as_percent_of_the_mean_size": 23.6, "mean_absolute_difference_in_changes_between_members_as_percent_of_their_mean_size": 91.3}, "ωB97M-V on a cluster against r²SCAN+rVV10": {"on_each_member's_sign": {"agree": 2, "disagree": 0}, "on_each_pair's_order": {"agree": 1, "disagree": 0}, "mean_difference": 0.29, "mean_absolute_difference_as_percent_of_the_mean_size": 37.7, "mean_absolute_difference_in_changes_between_members_as_percent_of_their_mean_size": 21.7}}}, {"quantity": "the largest rise on the whole way from the reactants to the products, any desorption included, in eV", "methods_and_checks": [{"for": ["Cl", "H"], "about": "Plane-wave PAW DFT on slabs in the DFT code, with no zero-point terms. A learned potential proposed the structures, r²SCAN+rVV10 converged them, and any other method is a single point on those. This sort of step missed our check against measurements. Against 3 measured activation energies of hydrides' and HCl's sticking on Si(001) and Ge(001), with zero-point terms added and the lowest of our mechanisms for each, r²SCAN+rVV10 was off by 0.33 eV on average (98% of their mean size), and too low in each. On the same structures the error was 0.26 eV (77%) in HSE06-D3(BJ), 0.21 eV (62%) in rev-vdW-DF2, 0.19 eV (57%) in RPBE. An apparent activation energy of sticking is only a rough measure of the saddle's energy from the gas. RPBE has no dispersion term, so can put a state that dispersion binds, as it does a large adsorbed molecule, far too high. The methods' agreement is therefore also counted without it. A value “on a cluster” is a hybrid's on the slab, corrected to the named method on a cluster that is cut from it, and so isn't independent of that hybrid's."}, {"for": ["none"], "about": "Plane-wave PAW DFT on slabs in the DFT code, with no zero-point terms. A learned potential proposed the structures, r²SCAN+rVV10 converged them, and any other method is a single point on those. This sort of step missed our check against measurements. Against 3 measured activation energies of hydrides' and HCl's sticking on Si(001) and Ge(001), with zero-point terms added and the lowest of our mechanisms for each, r²SCAN+rVV10 was off by 0.33 eV on average (98% of their mean size), and too low in each. On the same structures the error was 0.26 eV (77%) in HSE06-D3(BJ), 0.21 eV (62%) in rev-vdW-DF2, 0.19 eV (57%) in RPBE. An apparent activation energy of sticking is only a rough measure of the saddle's energy from the gas. RPBE has no dispersion term, so can put a state that dispersion binds, as it does a large adsorbed molecule, far too high. The methods' agreement is therefore also counted without it."}], "members": [{"member": "Cl", "r²SCAN+rVV10": 1.0, "HSE06-D3(BJ)": 1.06, "rev-vdW-DF2": 1.12, "RPBE": 1.36, "ωB97M-V on a cluster": 1.34}, {"member": "H", "r²SCAN+rVV10": 0.54, "HSE06-D3(BJ)": 0.59, "rev-vdW-DF2": 0.62, "RPBE": 0.88, "ωB97M-V on a cluster": 0.78}, {"member": "none", "r²SCAN+rVV10": 0.58, "HSE06-D3(BJ)": 0.68, "rev-vdW-DF2": 0.59, "RPBE": 0.79}], "agreement": {"margin": 0.03, "all methods but RPBE and ωB97M-V on a cluster": {"on_each_member's_sign": {"agree": 3, "disagree": 0}, "on_each_pair's_order": {"agree": 2, "disagree": 0, "too_close_to_tell": 1}}, "all methods": {"on_each_member's_sign": {"agree": 3, "disagree": 0}, "on_each_pair's_order": {"agree": 2, "disagree": 1}}, "HSE06-D3(BJ) against r²SCAN+rVV10": {"on_each_member's_sign": {"agree": 3, "disagree": 0}, "on_each_pair's_order": {"agree": 3, "disagree": 0}, "mean_difference": 0.07, "mean_absolute_difference_as_percent_of_the_mean_size": 9.9, "mean_absolute_difference_in_changes_between_members_as_percent_of_their_mean_size": 10.9}, "rev-vdW-DF2 against r²SCAN+rVV10": {"on_each_member's_sign": {"agree": 3, "disagree": 0}, "on_each_pair's_order": {"agree": 2, "disagree": 0, "too_close_to_tell": 1}, "mean_difference": 0.07, "mean_absolute_difference_as_percent_of_the_mean_size": 9.9, "mean_absolute_difference_in_changes_between_members_as_percent_of_their_mean_size": 23.9}, "RPBE against r²SCAN+rVV10": {"on_each_member's_sign": {"agree": 3, "disagree": 0}, "on_each_pair's_order": {"agree": 2, "disagree": 1}, "mean_difference": 0.303, "mean_absolute_difference_as_percent_of_the_mean_size": 42.9, "mean_absolute_difference_in_changes_between_members_as_percent_of_their_mean_size": 32.6}, "ωB97M-V on a cluster against r²SCAN+rVV10": {"on_each_member's_sign": {"agree": 2, "disagree": 0}, "on_each_pair's_order": {"agree": 1, "disagree": 0}, "mean_difference": 0.29, "mean_absolute_difference_as_percent_of_the_mean_size": 37.7, "mean_absolute_difference_in_changes_between_members_as_percent_of_their_mean_size": 21.7}}}, {"quantity": "the saddle's energy from the gas, in eV", "methods_and_checks": [{"for": ["Cl", "H"], "about": "Plane-wave PAW DFT on slabs in the DFT code, with no zero-point terms. A learned potential proposed the structures, r²SCAN+rVV10 converged them, and any other method is a single point on those. This sort of step missed our check against measurements. Against 3 measured activation energies of hydrides' and HCl's sticking on Si(001) and Ge(001), with zero-point terms added and the lowest of our mechanisms for each, r²SCAN+rVV10 was off by 0.33 eV on average (98% of their mean size), and too low in each. On the same structures the error was 0.26 eV (77%) in HSE06-D3(BJ), 0.21 eV (62%) in rev-vdW-DF2, 0.19 eV (57%) in RPBE. An apparent activation energy of sticking is only a rough measure of the saddle's energy from the gas. RPBE has no dispersion term, so can put a state that dispersion binds, as it does a large adsorbed molecule, far too high. The methods' agreement is therefore also counted without it. A value “on a cluster” is a hybrid's on the slab, corrected to the named method on a cluster that is cut from it, and so isn't independent of that hybrid's."}, {"for": ["none"], "about": "Plane-wave PAW DFT on slabs in the DFT code, with no zero-point terms. A learned potential proposed the structures, r²SCAN+rVV10 converged them, and any other method is a single point on those. This sort of step missed our check against measurements. Against 3 measured activation energies of hydrides' and HCl's sticking on Si(001) and Ge(001), with zero-point terms added and the lowest of our mechanisms for each, r²SCAN+rVV10 was off by 0.33 eV on average (98% of their mean size), and too low in each. On the same structures the error was 0.26 eV (77%) in HSE06-D3(BJ), 0.21 eV (62%) in rev-vdW-DF2, 0.19 eV (57%) in RPBE. An apparent activation energy of sticking is only a rough measure of the saddle's energy from the gas. RPBE has no dispersion term, so can put a state that dispersion binds, as it does a large adsorbed molecule, far too high. The methods' agreement is therefore also counted without it."}], "members": [{"member": "Cl", "r²SCAN+rVV10": 0.32, "HSE06-D3(BJ)": 0.25, "rev-vdW-DF2": 0.49, "RPBE": 1.36, "ωB97M-V on a cluster": 0.53}, {"member": "H", "r²SCAN+rVV10": 0.14, "HSE06-D3(BJ)": 0.02, "rev-vdW-DF2": 0.25, "RPBE": 0.88, "ωB97M-V on a cluster": 0.23}, {"member": "none", "r²SCAN+rVV10": 0.1, "HSE06-D3(BJ)": 0.0, "rev-vdW-DF2": 0.18, "RPBE": 0.79}], "agreement": {"margin": 0.03, "all methods but RPBE and ωB97M-V on a cluster": {"on_each_member's_sign": {"agree": 1, "disagree": 0, "too_close_to_tell": 2}, "on_each_pair's_order": {"agree": 2, "disagree": 0, "too_close_to_tell": 1}}, "all methods": {"on_each_member's_sign": {"agree": 1, "disagree": 0, "too_close_to_tell": 2}, "on_each_pair's_order": {"agree": 2, "disagree": 0, "too_close_to_tell": 1}}, "HSE06-D3(BJ) against r²SCAN+rVV10": {"on_each_member's_sign": {"agree": 1, "disagree": 0, "too_close_to_tell": 2}, "on_each_pair's_order": {"agree": 2, "disagree": 0, "too_close_to_tell": 1}, "mean_difference": -0.0967, "mean_absolute_difference_as_percent_of_the_mean_size": 51.8, "mean_absolute_difference_in_changes_between_members_as_percent_of_their_mean_size": 22.7}, "rev-vdW-DF2 against r²SCAN+rVV10": {"on_each_member's_sign": {"agree": 3, "disagree": 0}, "on_each_pair's_order": {"agree": 3, "disagree": 0}, "mean_difference": 0.12, "mean_absolute_difference_as_percent_of_the_mean_size": 64.3, "mean_absolute_difference_in_changes_between_members_as_percent_of_their_mean_size": 40.9}, "RPBE against r²SCAN+rVV10": {"on_each_member's_sign": {"agree": 3, "disagree": 0}, "on_each_pair's_order": {"agree": 3, "disagree": 0}, "mean_difference": 0.823, "mean_absolute_difference_as_percent_of_the_mean_size": 441.1, "mean_absolute_difference_in_changes_between_members_as_percent_of_their_mean_size": 159.1}, "ωB97M-V on a cluster against r²SCAN+rVV10": {"on_each_member's_sign": {"agree": 2, "disagree": 0}, "on_each_pair's_order": {"agree": 1, "disagree": 0}, "mean_difference": 0.15, "mean_absolute_difference_as_percent_of_the_mean_size": 65.2, "mean_absolute_difference_in_changes_between_members_as_percent_of_their_mean_size": 66.7}}}, {"quantity": "the adsorption energy, in eV", "methods_and_checks": [{"for": ["Cl", "H"], "about": "Plane-wave PAW DFT on slabs in the DFT code, with no zero-point terms. A learned potential proposed the structures, r²SCAN+rVV10 converged them, and any other method is a single point on those. This sort of step missed our check against measurements. Against 3 measured activation energies of hydrides' and HCl's sticking on Si(001) and Ge(001), with zero-point terms added and the lowest of our mechanisms for each, r²SCAN+rVV10 was off by 0.33 eV on average (98% of their mean size), and too low in each. On the same structures the error was 0.26 eV (77%) in HSE06-D3(BJ), 0.21 eV (62%) in rev-vdW-DF2, 0.19 eV (57%) in RPBE. An apparent activation energy of sticking is only a rough measure of the saddle's energy from the gas. RPBE has no dispersion term, so can put a state that dispersion binds, as it does a large adsorbed molecule, far too high. The methods' agreement is therefore also counted without it. A value “on a cluster” is a hybrid's on the slab, corrected to the named method on a cluster that is cut from it, and so isn't independent of that hybrid's."}, {"for": ["none"], "about": "Plane-wave PAW DFT on slabs in the DFT code, with no zero-point terms. A learned potential proposed the structures, r²SCAN+rVV10 converged them, and any other method is a single point on those. This sort of step missed our check against measurements. Against 3 measured activation energies of hydrides' and HCl's sticking on Si(001) and Ge(001), with zero-point terms added and the lowest of our mechanisms for each, r²SCAN+rVV10 was off by 0.33 eV on average (98% of their mean size), and too low in each. On the same structures the error was 0.26 eV (77%) in HSE06-D3(BJ), 0.21 eV (62%) in rev-vdW-DF2, 0.19 eV (57%) in RPBE. An apparent activation energy of sticking is only a rough measure of the saddle's energy from the gas. RPBE has no dispersion term, so can put a state that dispersion binds, as it does a large adsorbed molecule, far too high. The methods' agreement is therefore also counted without it."}], "members": [{"member": "Cl", "r²SCAN+rVV10": -0.68, "HSE06-D3(BJ)": -0.82, "rev-vdW-DF2": -0.63, "RPBE": 0.12, "ωB97M-V on a cluster": -0.81}, {"member": "H", "r²SCAN+rVV10": -0.41, "HSE06-D3(BJ)": -0.57, "rev-vdW-DF2": -0.37, "RPBE": 0.26, "ωB97M-V on a cluster": -0.55}, {"member": "none", "r²SCAN+rVV10": -0.48, "HSE06-D3(BJ)": -0.67, "rev-vdW-DF2": -0.41, "RPBE": 0.38}], "agreement": {"margin": 0.03, "all methods but RPBE and ωB97M-V on a cluster": {"on_each_member's_sign": {"agree": 3, "disagree": 0}, "on_each_pair's_order": {"agree": 3, "disagree": 0}}, "all methods": {"on_each_member's_sign": {"agree": 0, "disagree": 3}, "on_each_pair's_order": {"agree": 2, "disagree": 1}}, "HSE06-D3(BJ) against r²SCAN+rVV10": {"on_each_member's_sign": {"agree": 3, "disagree": 0}, "on_each_pair's_order": {"agree": 3, "disagree": 0}, "mean_difference": -0.163, "mean_absolute_difference_as_percent_of_the_mean_size": 31.2, "mean_absolute_difference_in_changes_between_members_as_percent_of_their_mean_size": 18.5}, "rev-vdW-DF2 against r²SCAN+rVV10": {"on_each_member's_sign": {"agree": 3, "disagree": 0}, "on_each_pair's_order": {"agree": 3, "disagree": 0}, "mean_difference": 0.0533, "mean_absolute_difference_as_percent_of_the_mean_size": 10.2, "mean_absolute_difference_in_changes_between_members_as_percent_of_their_mean_size": 11.1}, "RPBE against r²SCAN+rVV10": {"on_each_member's_sign": {"agree": 0, "disagree": 3}, "on_each_pair's_order": {"agree": 2, "disagree": 1}, "mean_difference": 0.777, "mean_absolute_difference_as_percent_of_the_mean_size": 148.4, "mean_absolute_difference_in_changes_between_members_as_percent_of_their_mean_size": 70.4}, "ωB97M-V on a cluster against r²SCAN+rVV10": {"on_each_member's_sign": {"agree": 2, "disagree": 0}, "on_each_pair's_order": {"agree": 1, "disagree": 0}, "mean_difference": -0.135, "mean_absolute_difference_as_percent_of_the_mean_size": 24.8, "mean_absolute_difference_in_changes_between_members_as_percent_of_their_mean_size": 3.7}}}, {"quantity": "the reaction energy, in eV", "methods_and_checks": [{"for": ["Cl", "H"], "about": "Plane-wave PAW DFT on slabs in the DFT code, with no zero-point terms. A learned potential proposed the structures, r²SCAN+rVV10 converged them, and any other method is a single point on those. This sort of step missed our check against measurements. Against 3 measured activation energies of hydrides' and HCl's sticking on Si(001) and Ge(001), with zero-point terms added and the lowest of our mechanisms for each, r²SCAN+rVV10 was off by 0.33 eV on average (98% of their mean size), and too low in each. On the same structures the error was 0.26 eV (77%) in HSE06-D3(BJ), 0.21 eV (62%) in rev-vdW-DF2, 0.19 eV (57%) in RPBE. An apparent activation energy of sticking is only a rough measure of the saddle's energy from the gas. RPBE has no dispersion term, so can put a state that dispersion binds, as it does a large adsorbed molecule, far too high. The methods' agreement is therefore also counted without it. A value “on a cluster” is a hybrid's on the slab, corrected to the named method on a cluster that is cut from it, and so isn't independent of that hybrid's."}, {"for": ["none"], "about": "Plane-wave PAW DFT on slabs in the DFT code, with no zero-point terms. A learned potential proposed the structures, r²SCAN+rVV10 converged them, and any other method is a single point on those. This sort of step missed our check against measurements. Against 3 measured activation energies of hydrides' and HCl's sticking on Si(001) and Ge(001), with zero-point terms added and the lowest of our mechanisms for each, r²SCAN+rVV10 was off by 0.33 eV on average (98% of their mean size), and too low in each. On the same structures the error was 0.26 eV (77%) in HSE06-D3(BJ), 0.21 eV (62%) in rev-vdW-DF2, 0.19 eV (57%) in RPBE. An apparent activation energy of sticking is only a rough measure of the saddle's energy from the gas. RPBE has no dispersion term, so can put a state that dispersion binds, as it does a large adsorbed molecule, far too high. The methods' agreement is therefore also counted without it."}], "members": [{"member": "Cl", "r²SCAN+rVV10": -1.61, "HSE06-D3(BJ)": -1.75, "rev-vdW-DF2": -1.16, "RPBE": -0.2, "ωB97M-V on a cluster": -1.69}, {"member": "H", "r²SCAN+rVV10": -1.9, "HSE06-D3(BJ)": -2.09, "rev-vdW-DF2": -1.51, "RPBE": -0.81, "ωB97M-V on a cluster": -2.05}, {"member": "none", "r²SCAN+rVV10": -1.76, "HSE06-D3(BJ)": -1.94, "rev-vdW-DF2": -1.42, "RPBE": -0.72}], "agreement": {"margin": 0.03, "all methods but RPBE and ωB97M-V on a cluster": {"on_each_member's_sign": {"agree": 3, "disagree": 0}, "on_each_pair's_order": {"agree": 3, "disagree": 0}}, "all methods": {"on_each_member's_sign": {"agree": 3, "disagree": 0}, "on_each_pair's_order": {"agree": 3, "disagree": 0}}, "HSE06-D3(BJ) against r²SCAN+rVV10": {"on_each_member's_sign": {"agree": 3, "disagree": 0}, "on_each_pair's_order": {"agree": 3, "disagree": 0}, "mean_difference": -0.17, "mean_absolute_difference_as_percent_of_the_mean_size": 9.7, "mean_absolute_difference_in_changes_between_members_as_percent_of_their_mean_size": 17.2}, "rev-vdW-DF2 against r²SCAN+rVV10": {"on_each_member's_sign": {"agree": 3, "disagree": 0}, "on_each_pair's_order": {"agree": 3, "disagree": 0}, "mean_difference": 0.393, "mean_absolute_difference_as_percent_of_the_mean_size": 22.4, "mean_absolute_difference_in_changes_between_members_as_percent_of_their_mean_size": 37.9}, "RPBE against r²SCAN+rVV10": {"on_each_member's_sign": {"agree": 3, "disagree": 0}, "on_each_pair's_order": {"agree": 3, "disagree": 0}, "mean_difference": 1.18, "mean_absolute_difference_as_percent_of_the_mean_size": 67.2, "mean_absolute_difference_in_changes_between_members_as_percent_of_their_mean_size": 127.6}, "ωB97M-V on a cluster against r²SCAN+rVV10": {"on_each_member's_sign": {"agree": 2, "disagree": 0}, "on_each_pair's_order": {"agree": 1, "disagree": 0}, "mean_difference": -0.115, "mean_absolute_difference_as_percent_of_the_mean_size": 6.6, "mean_absolute_difference_in_changes_between_members_as_percent_of_their_mean_size": 24.1}}}]}